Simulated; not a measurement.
{"formula": "LiNO3·3H2O", "space_group": "Cmcm", "property": "infrared spectrum", "method": {"name": "r²SCAN+rVV10, from the harmonic vibrations at Γ and the Born charges, with the response to a field in r²SCAN", "program": "dft", "known_error": "In our tests of r²SCAN on 200 measured infrared and Raman lines of 41 crystals, half of the frequencies were within 1.6% and nine in ten within 7%, soft ones worst, but no intensity was compared with a measurement."}, "notes": ["By symmetry, the optical modes are 13Ag + 11B1g + 5B2g + 10B3g, seen in Raman spectra alone; 11B1u + 14B2u + 11B3u, seen in infrared spectra alone; and 6Au, seen in neither.", "Only a few kinds of bond are examined in naming a mode's motion, so it may also stretch others.", "The lines are at their harmonic, transverse frequencies, and a negative one is imaginary. Stability away from Γ wasn't calculated. Intensities are areas, averaged over directions and for a mole of the formula as it's written. A relative one has the largest as 100, and is null where symmetry forbids the line. Brackets give the direction of the field that is absorbed. Only the main shares of the kinetic energy are given.", "Harmonic stretches of bonds to H lie several per cent above the real ones.", "The remaining notes are on the crystal's structure and ground state.", "The gap in r²SCAN+rVV10 is typically 20 to 30% too narrow, by our tests."], "caution": "Some of these results are doubtful; see the notes after them.", "values": {"infrared_active_lines": 36, "strongest_line_cm-1": null, "as_calculated_for_the_unstable_structure": {"strongest_line_cm-1": 3671, "its_intensity_km_per_mol": 1724, "total_intensity_km_per_mol": 9350, "highest_polar_longitudinal_frequency_cm-1": 3719, "lines": [{"frequency_cm-1": -156, "symmetry": "B1u (∥ c)", "relative_intensity": 2, "raman_active": false, "kinetic_energy": "O 63%, H 33%", "motion": "turns NO₃ groups"}, {"frequency_cm-1": -147, "symmetry": "B3g", "relative_intensity": null, "raman_active": true, "kinetic_energy": "O 63%, H 37%", "motion": "turns NO₃ groups"}, {"frequency_cm-1": 55, "symmetry": "B1g", "relative_intensity": null, "raman_active": true, "kinetic_energy": "O 80%, N 18%", "motion": "shifts NO₃ groups"}, {"frequency_cm-1": 62, "symmetry": "B3g", "relative_intensity": null, "raman_active": true, "kinetic_energy": "O 78%, N 16%", "motion": "shifts NO₃ groups"}, {"frequency_cm-1": 101, "symmetry": "B1u (∥ c)", "relative_intensity": 0, "raman_active": false, "kinetic_energy": "O 80%", "motion": "shifts H₂O groups"}, {"frequency_cm-1": 104, "symmetry": "B2g", "relative_intensity": null, "raman_active": true, "kinetic_energy": "O 97%", "motion": "turns NO₃ groups"}, {"frequency_cm-1": 110, "symmetry": "B3u (∥ a)", "relative_intensity": 0, "raman_active": false, "kinetic_energy": "O 87%", "motion": "shifts H₂O groups"}, {"frequency_cm-1": 112, "symmetry": "B1g", "relative_intensity": null, "raman_active": true, "kinetic_energy": "O 92%", "motion": "shifts H₂O groups"}, {"frequency_cm-1": 113, "symmetry": "Au", "relative_intensity": null, "raman_active": false, "kinetic_energy": "O 98%", "motion": "turns NO₃ groups"}, {"frequency_cm-1": 113, "symmetry": "Ag", "relative_intensity": null, "raman_active": true, "kinetic_energy": "O 79%, N 16%", "motion": "shifts NO₃ groups"}, {"frequency_cm-1": 140, "symmetry": "Ag", "relative_intensity": null, "raman_active": true, "kinetic_energy": "O 86%", "motion": "shifts H₂O groups"}, {"frequency_cm-1": 146, "symmetry": "B1g", "relative_intensity": null, "raman_active": true, "kinetic_energy": "O 97%", "motion": "turns NO₃ groups"}, {"frequency_cm-1": 150, "symmetry": "B3u (∥ a)", "relative_intensity": 0, "raman_active": false, "kinetic_energy": "O 96%", "motion": "turns NO₃ groups"}, {"frequency_cm-1": 152, "symmetry": "B2g", "relative_intensity": null, "raman_active": true, "kinetic_energy": "O 95%", "motion": "shifts H₂O groups"}, {"frequency_cm-1": 171, "symmetry": "B2u (∥ b)", "relative_intensity": 1, "raman_active": false, "kinetic_energy": "O 83%", "motion": "shifts H₂O groups"}, {"frequency_cm-1": 202, "symmetry": "B3u (∥ a)", "relative_intensity": 3, "raman_active": false, "kinetic_energy": "O 80%", "motion": "shifts H₂O groups"}, {"frequency_cm-1": 207, "symmetry": "B1u (∥ c)", "relative_intensity": 4, "raman_active": false, "kinetic_energy": "O 81%", "motion": "shifts H₂O groups"}, {"frequency_cm-1": 208, "symmetry": "B3g", "relative_intensity": null, "raman_active": true, "kinetic_energy": "O 86%", "motion": "shifts H₂O groups"}, {"frequency_cm-1": 225, "symmetry": "B3u (∥ a)", "relative_intensity": 0, "raman_active": false, "kinetic_energy": "O 82%", "motion": "shifts H₂O groups"}, {"frequency_cm-1": 227, "symmetry": "B1g", "relative_intensity": null, "raman_active": true, "kinetic_energy": "O 87%", "motion": "shifts H₂O groups"}, {"frequency_cm-1": 228, "symmetry": "Au", "relative_intensity": null, "raman_active": false, "kinetic_energy": "O 66%, Li 19%, H 15%", "motion": "shifts H₂O groups"}, {"frequency_cm-1": 250, "symmetry": "B2u (∥ b)", "relative_intensity": 9, "raman_active": false, "kinetic_energy": "O 62%, Li 31%"}, {"frequency_cm-1": 259, "symmetry": "B1u (∥ c)", "relative_intensity": 0, "raman_active": false, "kinetic_energy": "Li 77%"}, {"frequency_cm-1": 261, "symmetry": "B3g", "relative_intensity": null, "raman_active": true, "kinetic_energy": "O 70%, H 30%"}, {"frequency_cm-1": 268, "symmetry": "Ag", "relative_intensity": null, "raman_active": true, "kinetic_energy": "O 88%", "motion": "shifts H₂O groups"}, {"frequency_cm-1": 273, "symmetry": "B1g", "relative_intensity": null, "raman_active": true, "kinetic_energy": "O 91%", "motion": "shifts H₂O groups"}, {"frequency_cm-1": 292, "symmetry": "B2u (∥ b)", "relative_intensity": 0, "raman_active": false, "kinetic_energy": "O 79%", "motion": "shifts H₂O groups"}, {"frequency_cm-1": 297, "symmetry": "B1u (∥ c)", "relative_intensity": 1, "raman_active": false, "kinetic_energy": "H 56%, O 33%", "motion": "turns H₂O groups"}, {"frequency_cm-1": 307, "symmetry": "B3g", "relative_intensity": null, "raman_active": true, "kinetic_energy": "O 65%, H 35%"}, {"frequency_cm-1": 324, "symmetry": "B2u (∥ b)", "relative_intensity": 1, "raman_active": false, "kinetic_energy": "Li 55%, O 30%"}, {"frequency_cm-1": 329, "symmetry": "Ag", "relative_intensity": null, "raman_active": true, "kinetic_energy": "O 90%", "motion": "shifts H₂O groups"}, {"frequency_cm-1": 363, "symmetry": "Au", "relative_intensity": null, "raman_active": false, "kinetic_energy": "Li 74%, O 26%"}, {"frequency_cm-1": 369, "symmetry": "B1u (∥ c)", "relative_intensity": 13, "raman_active": false, "kinetic_energy": "Li 86%"}, {"frequency_cm-1": 480, "symmetry": "B3u (∥ a)", "relative_intensity": 7, "raman_active": false, "kinetic_energy": "Li 74%, O 22%"}, {"frequency_cm-1": 482, "symmetry": "B2u (∥ b)", "relative_intensity": 0, "raman_active": false, "kinetic_energy": "Li 90%"}, {"frequency_cm-1": 500, "symmetry": "B2g", "relative_intensity": null, "raman_active": true, "kinetic_energy": "H 94%", "motion": "turns H₂O groups"}, {"frequency_cm-1": 526, "symmetry": "Au", "relative_intensity": null, "raman_active": false, "kinetic_energy": "H 92%", "motion": "turns H₂O groups"}, {"frequency_cm-1": 540, "symmetry": "B1u (∥ c)", "relative_intensity": 39, "raman_active": false, "kinetic_energy": "H 91%", "motion": "turns H₂O groups"}, {"frequency_cm-1": 549, "symmetry": "B3u (∥ a)", "relative_intensity": 5, "raman_active": false, "kinetic_energy": "H 93%", "motion": "turns H₂O groups"}, {"frequency_cm-1": 556, "symmetry": "B1g", "relative_intensity": null, "raman_active": true, "kinetic_energy": "H 95%", "motion": "turns H₂O groups"}, {"frequency_cm-1": 556, "symmetry": "B3g", "relative_intensity": null, "raman_active": true, "kinetic_energy": "H 96%", "motion": "turns H₂O groups"}, {"frequency_cm-1": 559, "symmetry": "B2g", "relative_intensity": null, "raman_active": true, "kinetic_energy": "H 99%", "motion": "turns H₂O groups"}, {"frequency_cm-1": 569, "symmetry": "Au", "relative_intensity": null, "raman_active": false, "kinetic_energy": "H 96%", "motion": "turns H₂O groups"}, {"frequency_cm-1": 632, "symmetry": "Ag", "relative_intensity": null, "raman_active": true, "kinetic_energy": "H 93%", "motion": "turns H₂O groups"}, {"frequency_cm-1": 655, "symmetry": "B3u (∥ a)", "relative_intensity": 10, "raman_active": false, "kinetic_energy": "H 91%", "motion": "turns H₂O groups"}, {"frequency_cm-1": 684, "symmetry": "B1g", "relative_intensity": null, "raman_active": true, "kinetic_energy": "H 86%", "motion": "turns H₂O groups"}, {"frequency_cm-1": 687, "symmetry": "B2u (∥ b)", "relative_intensity": 24, "raman_active": false, "kinetic_energy": "H 83%", "motion": "turns H₂O groups"}, {"frequency_cm-1": 731, "symmetry": "B3g", "relative_intensity": null, "raman_active": true, "kinetic_energy": "O 91%", "motion": "bends NO₃ groups"}, {"frequency_cm-1": 731, "symmetry": "B1u (∥ c)", "relative_intensity": 0, "raman_active": false, "kinetic_energy": "O 91%", "motion": "bends NO₃ groups"}, {"frequency_cm-1": 731, "symmetry": "Ag", "relative_intensity": null, "raman_active": true, "kinetic_energy": "O 94%", "motion": "bends NO₃ groups"}, {"frequency_cm-1": 733, "symmetry": "B2u (∥ b)", "relative_intensity": 0, "raman_active": false, "kinetic_energy": "O 94%", "motion": "bends NO₃ groups"}, {"frequency_cm-1": 786, "symmetry": "B1u (∥ c)", "relative_intensity": 1, "raman_active": false, "kinetic_energy": "H 95%", "motion": "turns H₂O groups"}, {"frequency_cm-1": 808, "symmetry": "B2g", "relative_intensity": null, "raman_active": true, "kinetic_energy": "H 99%", "motion": "turns H₂O groups"}, {"frequency_cm-1": 823, "symmetry": "B3u (∥ a)", "relative_intensity": 0, "raman_active": false, "kinetic_energy": "N 75%, O 23%", "motion": "bends NO₃ groups"}, {"frequency_cm-1": 828, "symmetry": "Au", "relative_intensity": null, "raman_active": false, "kinetic_energy": "H 95%", "motion": "turns H₂O groups"}, {"frequency_cm-1": 832, "symmetry": "B1g", "relative_intensity": null, "raman_active": true, "kinetic_energy": "N 69%, O 23%", "motion": "bends NO₃ groups"}, {"frequency_cm-1": 858, "symmetry": "B3g", "relative_intensity": null, "raman_active": true, "kinetic_energy": "H 93%", "motion": "turns H₂O groups"}, {"frequency_cm-1": 1085, "symmetry": "Ag", "relative_intensity": null, "raman_active": true, "kinetic_energy": "O 99%", "motion": "stretches N–O symmetrically"}, {"frequency_cm-1": 1086, "symmetry": "B2u (∥ b)", "relative_intensity": 0, "raman_active": false, "kinetic_energy": "O 99%", "motion": "stretches N–O symmetrically"}, {"frequency_cm-1": 1326, "symmetry": "Ag", "relative_intensity": null, "raman_active": true, "kinetic_energy": "N 65%, O 28%", "motion": "stretches N–O antisymmetrically"}, {"frequency_cm-1": 1344, "symmetry": "B2u (∥ b)", "relative_intensity": 38, "raman_active": false, "kinetic_energy": "N 61%, O 27%", "motion": "stretches N–O antisymmetrically"}, {"frequency_cm-1": 1432, "symmetry": "B1u (∥ c)", "relative_intensity": 51, "raman_active": false, "kinetic_energy": "N 70%, O 29%", "motion": "stretches N–O antisymmetrically"}, {"frequency_cm-1": 1449, "symmetry": "B3g", "relative_intensity": null, "raman_active": true, "kinetic_energy": "N 70%, O 29%", "motion": "stretches N–O antisymmetrically"}, {"frequency_cm-1": 1605, "symmetry": "Ag", "relative_intensity": null, "raman_active": true, "kinetic_energy": "H 85%", "motion": "bends H₂O groups"}, {"frequency_cm-1": 1619, "symmetry": "B2u (∥ b)", "relative_intensity": 18, "raman_active": false, "kinetic_energy": "H 82%", "motion": "bends H₂O groups"}, {"frequency_cm-1": 1634, "symmetry": "B1g", "relative_intensity": null, "raman_active": true, "kinetic_energy": "H 94%", "motion": "bends H₂O groups"}, {"frequency_cm-1": 1640, "symmetry": "B3u (∥ a)", "relative_intensity": 15, "raman_active": false, "kinetic_energy": "H 94%", "motion": "bends H₂O groups"}, {"frequency_cm-1": 1699, "symmetry": "B2u (∥ b)", "relative_intensity": 0, "raman_active": false, "kinetic_energy": "H 93%", "motion": "bends H₂O groups"}, {"frequency_cm-1": 1715, "symmetry": "Ag", "relative_intensity": null, "raman_active": true, "kinetic_energy": "H 93%", "motion": "bends H₂O groups"}, {"frequency_cm-1": 3444, "symmetry": "B1g", "relative_intensity": null, "raman_active": true, "kinetic_energy": "H 95%", "motion": "stretches O–H"}, {"frequency_cm-1": 3455, "symmetry": "B3u (∥ a)", "relative_intensity": 43, "raman_active": false, "kinetic_energy": "H 94%", "motion": "stretches O–H"}, {"frequency_cm-1": 3483, "symmetry": "B2u (∥ b)", "relative_intensity": 66, "raman_active": false, "kinetic_energy": "H 95%", "motion": "stretches O–H"}, {"frequency_cm-1": 3489, "symmetry": "Ag", "relative_intensity": null, "raman_active": true, "kinetic_energy": "H 95%", "motion": "stretches O–H"}, {"frequency_cm-1": 3617, "symmetry": "Ag", "relative_intensity": null, "raman_active": true, "kinetic_energy": "H 96%", "motion": "stretches O–H symmetrically"}, {"frequency_cm-1": 3631, "symmetry": "B2u (∥ b)", "relative_intensity": 4, "raman_active": false, "kinetic_energy": "H 96%", "motion": "stretches O–H symmetrically"}, {"frequency_cm-1": 3646, "symmetry": "B1g", "relative_intensity": null, "raman_active": true, "kinetic_energy": "H 94%", "motion": "stretches O–H"}, {"frequency_cm-1": 3649, "symmetry": "B1u (∥ c)", "relative_intensity": 68, "raman_active": false, "kinetic_energy": "H 92%", "motion": "stretches O–H antisymmetrically"}, {"frequency_cm-1": 3650, "symmetry": "B3g", "relative_intensity": null, "raman_active": true, "kinetic_energy": "H 92%", "motion": "stretches O–H antisymmetrically"}, {"frequency_cm-1": 3652, "symmetry": "B3u (∥ a)", "relative_intensity": 14, "raman_active": false, "kinetic_energy": "H 94%", "motion": "stretches O–H"}, {"frequency_cm-1": 3671, "symmetry": "B2u (∥ b)", "relative_intensity": 100, "raman_active": false, "kinetic_energy": "H 94%", "motion": "stretches O–H"}, {"frequency_cm-1": 3676, "symmetry": "Ag", "relative_intensity": null, "raman_active": true, "kinetic_energy": "H 94%", "motion": "stretches O–H"}]}}, "structure": {"cell": {"a": 6.492, "b": 12.566, "c": 5.933}, "sites": [["Li", "4a", 0, 0, 0], ["N", "4c", 0, 0.2161, 0.25], ["H", "8f", 0, 0.3056, 0.6195], ["H", "8g", 0.186, 0.5408, 0.25], ["H", "8g", 0.2041, 0.4171, 0.25], ["O", "4c", 0, 0.3168, 0.25], ["O", "4c", 0, 0.6476, 0.25], ["O", "8f", 0, 0.1684, 0.066], ["O", "8g", 0.2152, 0.982, 0.25]], "relaxed_in": "r²SCAN+rVV10", "starting_structure": "a measured one from the Crystallography Open Database"}, "ground_state": {"method": "r²SCAN+rVV10", "program": "dft", "energy_above_hull_meV_per_atom": 1, "magnetic_order": "none"}, "notes_on_the_results": {"notes": ["No line or strength counts as a value, since the structure is unstable.", "The Born charges, as means over directions and each element's atoms, are 1.13 for Li, 1.89 for N, 0.53 for H and −1.03 for O. A line's dipole needn't follow from the mean Born charges, since their principal values run from 0.13 to 2.78 for N, from 0.22 to 1.01 for H and from −2.15 to −0.33 for O.", "An imaginary frequency means that in r²SCAN+rVV10 the crystal would distort along that vibration. Moving the atoms along the vibration at 156i cm⁻¹ would lower the space group to Cmc2_1.", "The remaining notes are on the crystal's structure and ground state.", "Its volume ends 7% smaller than in the measured structure from which it began. The calculation leaves out thermal and zero-point expansion."]}, "run_times": {"this_property": ["r²SCAN+rVV10 finite-difference Γ-point phonons with their ground state (28 atoms, 48 k-points): 77 s on 16 vCPUs (AMD EPYC).", "r²SCAN DFPT permittivity and Born charges with their ground state (28 atoms, 48 k-points, further k-points of its own for the field's response): 7 s on 16 vCPUs (AMD EPYC).", "Together these used 22 vCPU-minutes."]}}